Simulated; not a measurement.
{"series": "Cu_ad in monolayer WSe₂", "what_changes": "the biaxial strain", "about": "These values are gathered from the members' own records, and the series may have further members that aren't given here. A pair of members is compared in the methods that have both. The methods disagree on it if two put it in opposite orders, each by more than any stated margin, and it's otherwise too close to tell if one is within that margin. Signs are counted likewise. A percentage is null where the mean size is within the margin. Agreement between methods doesn't show that they're right.", "quantities": [{"quantity": "the neutral defect's formation energy, with every element from its own phase, in eV", "methods_and_checks": ["Plane-wave DFT, of single defects or pairs in free-standing monolayers, in cells of 72 to 252 sites at Γ, with no spin–orbit coupling. Each charge's lowest shape and spin was searched for, and charged cells are corrected to a lone defect. HSE06, r²SCAN+rVV10 and rev-vdW-DF2 are relaxed on their own lattices. The screened hybrid, whose exact exchange follows the sheet's screening, is a single point on HSE06's structure. X_Y is X on a site of Y, v a vacancy, ad an adatom and i an interstitial. The levels missed their lab check, by about 15% of the gap against 12 that were measured on substrates, and ordered those no better than chance. HSE06's type of doping was right in 24 of 26 cases. No formation energy was checked against a measurement."], "members": [{"member": "-2%", "HSE06": 2.54, "r²SCAN+rVV10": 2.87, "rev-vdW-DF2": 2.62}, {"member": "0%", "HSE06": 2.51, "r²SCAN+rVV10": 2.81, "rev-vdW-DF2": 2.58}, {"member": "+2%", "HSE06": 2.45, "r²SCAN+rVV10": 2.74, "rev-vdW-DF2": 2.53}, {"member": "+4%", "note": "A carrier spreads over the cell, so this value depends on the cell's size. In r²SCAN+rVV10 it moves by +0.22 eV from Γ to the zone's boundary.", "HSE06": 2.12, "r²SCAN+rVV10": 2.44, "rev-vdW-DF2": 2.38}], "agreement": {"margin": 0.1, "all methods": {"on_each_member's_sign": {"agree": 4, "disagree": 0}, "on_each_pair's_order": {"agree": 3, "disagree": 0, "too_close_to_tell": 3}}, "r²SCAN+rVV10 against HSE06": {"on_each_member's_sign": {"agree": 4, "disagree": 0}, "on_each_pair's_order": {"agree": 3, "disagree": 0, "too_close_to_tell": 3}, "mean_difference": 0.31, "mean_absolute_difference_as_percent_of_the_mean_size": 12.9, "mean_absolute_difference_in_changes_between_members_as_percent_of_their_mean_size": 10.6}, "rev-vdW-DF2 against HSE06": {"on_each_member's_sign": {"agree": 4, "disagree": 0}, "on_each_pair's_order": {"agree": 3, "disagree": 0, "too_close_to_tell": 3}, "mean_difference": 0.122, "mean_absolute_difference_as_percent_of_the_mean_size": 5.1, "mean_absolute_difference_in_changes_between_members_as_percent_of_their_mean_size": 43.2}}}, {"quantity": "the (+1/0) level, in eV above the middle of each method's own gap", "methods_and_checks": ["Plane-wave DFT, of single defects or pairs in free-standing monolayers, in cells of 72 to 252 sites at Γ, with no spin–orbit coupling. Each charge's lowest shape and spin was searched for, and charged cells are corrected to a lone defect. HSE06, r²SCAN+rVV10 and rev-vdW-DF2 are relaxed on their own lattices. The screened hybrid, whose exact exchange follows the sheet's screening, is a single point on HSE06's structure. X_Y is X on a site of Y, v a vacancy, ad an adatom and i an interstitial. The levels missed their lab check, by about 15% of the gap against 12 that were measured on substrates, and ordered those no better than chance. HSE06's type of doping was right in 24 of 26 cases. No formation energy was checked against a measurement."], "members": [{"member": "-2%", "note": "HSE06's gap is 2.15 eV.", "HSE06": 0.01, "screened hybrid": -0.02, "r²SCAN+rVV10": -0.07, "rev-vdW-DF2": -0.19}, {"member": "0%", "note": "HSE06's gap is 2.08 eV.", "HSE06": 0.15, "screened hybrid": 0.11, "r²SCAN+rVV10": 0.06, "rev-vdW-DF2": -0.11}, {"member": "+2%", "note": "HSE06's gap is 1.79 eV.", "HSE06": 0.38, "screened hybrid": 0.32, "r²SCAN+rVV10": 0.28, "rev-vdW-DF2": 0.12}, {"member": "+4%", "note": "HSE06's gap is 1.49 eV. A carrier spreads over the cell, so this is a shallow, band-like level whose depth is mostly set by the cell's size, above all in the screened hybrid. In r²SCAN+rVV10 it moves by +0.22 eV from Γ to the zone's boundary.", "HSE06": 0.3, "screened hybrid": 0.28, "r²SCAN+rVV10": 0.17, "rev-vdW-DF2": 0.18}], "agreement": {"margin": 0.1, "all methods": {"on_each_member's_sign": {"agree": 2, "disagree": 1, "too_close_to_tell": 1}, "on_each_pair's_order": {"agree": 4, "disagree": 0, "too_close_to_tell": 2}}, "screened hybrid against HSE06": {"on_each_member's_sign": {"agree": 3, "disagree": 0, "too_close_to_tell": 1}, "on_each_pair's_order": {"agree": 5, "disagree": 0, "too_close_to_tell": 1}, "mean_difference": -0.0375, "mean_absolute_difference_as_percent_of_the_mean_size": 17.9, "mean_absolute_difference_in_changes_between_members_as_percent_of_their_mean_size": 10.3}, "r²SCAN+rVV10 against HSE06": {"on_each_member's_sign": {"agree": 2, "disagree": 0, "too_close_to_tell": 2}, "on_each_pair's_order": {"agree": 5, "disagree": 0, "too_close_to_tell": 1}, "mean_difference": -0.1, "mean_absolute_difference_as_percent_of_the_mean_size": 47.6, "mean_absolute_difference_in_changes_between_members_as_percent_of_their_mean_size": 12.7}, "rev-vdW-DF2 against HSE06": {"on_each_member's_sign": {"agree": 2, "disagree": 1, "too_close_to_tell": 1}, "on_each_pair's_order": {"agree": 4, "disagree": 0, "too_close_to_tell": 2}, "mean_difference": -0.21, "mean_absolute_difference_as_percent_of_the_mean_size": 100.0, "mean_absolute_difference_in_changes_between_members_as_percent_of_their_mean_size": 38.1}}}, {"quantity": "the (0/-1) level, in eV above the middle of each method's own gap", "methods_and_checks": ["Plane-wave DFT, of single defects or pairs in free-standing monolayers, in cells of 72 to 252 sites at Γ, with no spin–orbit coupling. Each charge's lowest shape and spin was searched for, and charged cells are corrected to a lone defect. HSE06, r²SCAN+rVV10 and rev-vdW-DF2 are relaxed on their own lattices. The screened hybrid, whose exact exchange follows the sheet's screening, is a single point on HSE06's structure. X_Y is X on a site of Y, v a vacancy, ad an adatom and i an interstitial. The levels missed their lab check, by about 15% of the gap against 12 that were measured on substrates, and ordered those no better than chance. HSE06's type of doping was right in 24 of 26 cases. No formation energy was checked against a measurement."], "members": [{"member": "-2%", "note": "HSE06's gap is 2.15 eV.", "HSE06": 0.97, "screened hybrid": 1.0, "r²SCAN+rVV10": 0.95, "rev-vdW-DF2": 0.71}, {"member": "0%", "note": "HSE06's gap is 2.08 eV.", "HSE06": 1.09, "screened hybrid": 1.13, "r²SCAN+rVV10": 1.08, "rev-vdW-DF2": 0.78}, {"member": "+2%", "note": "No such level was found in or near the gap."}, {"member": "+4%", "note": "No such level was found in or near the gap."}], "agreement": {"margin": 0.1, "all methods": {"on_each_member's_sign": {"agree": 2, "disagree": 0}, "on_each_pair's_order": {"agree": 0, "disagree": 0, "too_close_to_tell": 1}}, "screened hybrid against HSE06": {"on_each_member's_sign": {"agree": 2, "disagree": 0}, "on_each_pair's_order": {"agree": 1, "disagree": 0}, "mean_difference": 0.035, "mean_absolute_difference_as_percent_of_the_mean_size": 3.4, "mean_absolute_difference_in_changes_between_members_as_percent_of_their_mean_size": 8.3}, "r²SCAN+rVV10 against HSE06": {"on_each_member's_sign": {"agree": 2, "disagree": 0}, "on_each_pair's_order": {"agree": 1, "disagree": 0}, "mean_difference": -0.015, "mean_absolute_difference_as_percent_of_the_mean_size": 1.5, "mean_absolute_difference_in_changes_between_members_as_percent_of_their_mean_size": 8.3}, "rev-vdW-DF2 against HSE06": {"on_each_member's_sign": {"agree": 2, "disagree": 0}, "on_each_pair's_order": {"agree": 0, "disagree": 0, "too_close_to_tell": 1}, "mean_difference": -0.285, "mean_absolute_difference_as_percent_of_the_mean_size": 27.7, "mean_absolute_difference_in_changes_between_members_as_percent_of_their_mean_size": 41.7}}}]}